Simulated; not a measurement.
{"title": "HCl breaking the last Ge–Si back bond of (*Si)GeHCl₂, on Si(111), with one H on each top Si atom", "sort": "cleavage of the last back bond", "process": "chemical etching, by neutral molecules or atoms in a vacuum, with no ions, light or solvent", "equation": "(*Si)GeHCl₂ + HCl(g) → *SiH + GeHCl₃(g)", "notation": "A star marks an atom that is bound to the rest of the solid, a dot a dangling bond, and (g) one molecule or atom in the gas.", "surface": "Si(111), with one H on each top Si atom. In place of one H, a further Ge atom with H, Cl and Cl was bound to the surface.", "molecules": ["HCl, hydrogen chloride"], "series": [{"series": "A molecule breaks one of a surface atom's bonds (the proton's relay: none; the surface: Si(111), with one H on each top Si atom; the site: 1; the bond: to *Si (a back bond); the atom's end groups: HCl₂; the atom's bonds to the solid: 1; the added atom: Ge)", "what_changes": "the etchant", "here": "HCl"}, {"series": "A molecule breaks one of a surface atom's bonds (the etchant: HCl; the proton's relay: none; the surface: Si(111), with one H on each top Si atom; the site: 1; the bond: to *Si (a back bond); the atom's bonds to the solid: 1; the added atom: Ge)", "what_changes": "the atom's end groups", "here": "HCl₂"}, {"series": "A molecule breaks one of a surface atom's bonds (the etchant: HX; the proton's relay: none; the surface: Si(111), with one H on each top Si atom; the site: 1; the bond: to *Si (a back bond); the atom's end groups: HX₂; the atom's bonds to the solid: 1; the added atom: Ge)", "what_changes": "the halogen X", "here": "Cl"}], "method": {"slab": "The slab was cut from the bulk crystal, with 3 bilayers and an H-capped back. The lowest bilayer and its H are held. For this record DFT relaxed all but the 27 held atoms of the slab's 75 (GeSi₅₄H₁₈Cl₂), in a periodic cell of 11.53 by 11.53 Å at 120° (1.15 nm²) that is 27.5 Å high. The cell's sides and the held atoms' places were set beforehand, with our DFT code, another plane-wave PAW code.", "dft": "Plane-wave PAW DFT in VASP 6.6.1, with a cutoff of 500 eV, a 2×2 mesh of k-points shifted from Γ by 0.5 and 0.5 of a step, Gaussian smearing of 0.01 eV and a dipole correction. Each gas is one molecule in a box, at the same cutoff. The PAW datasets are VASP's Cl_h, Ge_d, H_GW and Si, whose projectors are applied in real space on slabs. Structures were converged on r²SCAN+rVV10's own forces, to 0.03 eV/Å unless a doubt says otherwise, by our optimiser, in which a learned potential only chooses the next point. Each energy is then a single point from a fresh start, with its total moment held at a whole number. Where a closed shell on a slab had orbitals that polarise easily, or a narrow gap, a start with opposed moments was tried too, and a triplet if that won, if the gap was narrow or, in r²SCAN+rVV10, if one atom had filled and empty levels close together. A molecule with a small gap was tried at other total moments. Other methods began from r²SCAN+rVV10's moments, and on a slab kept an open shell's total. The lowest state is given, and that search can miss a lower one. The values in HSE06-D3(BJ), rev-vdW-DF2 and RPBE are such single points on r²SCAN+rVV10's structures, and not those methods' own minima or saddles. RPBE has no dispersion term, so can put a state that dispersion binds, as it does a large adsorbed molecule, far too high. Short launches in RPBE start each run, seed its spins, and print the charges of r²SCAN+rVV10's orbitals, which they then hold still. Their energies and forces, of which VASP can warn, aren't used. HSE06's exact exchange is on VASP's coarser grid (PRECFOCK = Fast), which by an estimate puts about 1% of such cases off by 0.02 to 0.05 eV, or over 10% of a small value.", "search": "Paths were searched with the potential PET-MAD (PET-MAD-S 1.6, learned from r²SCAN without spin), with D3(BJ) added. From 1 choice of reacting atoms it relaxed 112 poses with the bonds half made, tried to climb from 16 of them to saddles, and drove the bonds from 10 other starts, and found 24 paths, repeats included. 2 of the lowest paths were then tried in DFT. The record gives one that runs downhill from the gas if there is one, and otherwise the lowest, preferring those without side reactions. Each saddle has a negative curvature in DFT, and was followed down on both sides. A lower path, or another reaction altogether, may exist. Any barrier between the gas and the path's start wasn't searched for in DFT. Beside those counts, a second search from 40 new starts, with another learned potential, offered DFT one further path. The lowest product was also sought by a second search, from new starts.", "clusters": "A value “on a cluster” is the slab's in HSE06-D3(BJ), plus the named method's less HSE06-D3(BJ)'s on H11Cl3GeSi4, which is cut from each structure around the reacting atoms, with H on its 9 cut bonds. A gas is its own cluster. Those runs are PySCF's, all-electron and scalar-relativistic (X2C), with density fitting and no counterpoise correction. The functionals are in x2c-TZVPPall with added diffuse functions, and the VV10 and rVV10 terms are evaluated on densities that were converged without them. CCSD(T) is on restricted Hartree–Fock orbitals in x2c-TZVPPall, with a frozen core, and without the empty natural orbitals that MP2 and HSE06 hardly fill. MP2 adds those orbitals and the step to x2c-QZVPPall with diffuse functions, without extrapolating. Whatever the cluster leaves out, such as most of a molecule's binding by dispersion, stays the hybrid's. As a test of the cut, the change from r²SCAN+rVV10 to HSE06-D3(BJ) in the barrier differs by 0.00 eV between cluster and slab, or 0% of that value. In six steps of deposition, ωB97M-V's values on a cluster lay a mean 0.07 eV (6%) from its values on the whole slab in our DFT code, mostly binding more, and 0.19 eV (25%) for one adsorption.", "zero_point_terms": "They are harmonic, from the vibrations of 10 atoms at and around the reacting bonds, with all the others held. DFT's are from central differences of 0.03 Å, which soften the turning of an X–H, so that a free H₂'s or HF's reads up to about 200i cm⁻¹. "}, "known_errors": ["Where 17 saddles from the same search were set against experiments, mostly for small molecules on silicon and metals, r²SCAN+rVV10's energy from the gas was off by 0.38 eV on average (70% of their mean size), and too low in 16. Against seven measured activation energies of eliminations from silanes, halodisilanes and germanes in the gas, r²SCAN+rVV10 with zero-point terms was off by 0.18 eV on average (8%), and missed our mark on the changes between like reactions (0.28 eV off, or about 100% of their mean size). On those molecules ωB97M-V (7%) and CCSD(T) (5%) met our marks. The highest step of one atom's removal didn't predict the measured activation energies of eight whole etches of Si and SiO₂, and missed our mark. Three of those, all by halogens or their atoms, had a stage for which no path to a stable product was found, and the other five were off by 0.8 eV on average (about 80%). These checks, and any counts of repeated searches, are from calculations in our DFT code, another code. The quickest 26 of 28 steps that were searched afresh in both codes had the same sort of outcome, though in one a search found only a part of the path. Their r²SCAN+rVV10 barriers and other energies differed by a mean 0.018 eV (under 2%), and by at most 0.05 eV but for two reaction energies (0.13 and 0.28 eV), whose searches probably found different products. The other 2 weren't compared.", "In a random 44 steps with a whole barrier, a harder search from another seed moved that by a mean 0.04 eV (3%), and lowered no highest saddle by over 0.05 eV, but in two it found only a barrier 0.3 or 0.5 eV (5 or 48%) higher. Of eight with a partial or stray path, it lowered one by 1.05 eV (75% of those barriers' mean). Of 11 with no barrier, it gave a saddle in one. ", "Energies are electronic ones, extrapolated to no smearing, with no zero-point, thermal or entropy terms and no spin–orbit coupling. They hold for this slab and coverage, and the slab's size wasn't varied for this case."], "reacting_bonds": {"mechanism_searched": "The reacting Ge atom gains Cl, and the Si atom from which it parts gains H.", "site_and_mechanism": "directly", "bonds_to_form": ["Ge72–Cl76", "Si46–H77"], "bonds_to_break": ["Cl76–H77", "Ge72–Si46"]}, "outcome": "One saddle was found on the path.", "values": [{"quantity": "barrier", "definition": "The energy of the saddle less that of the path's start.", "eV": {"r²SCAN+rVV10": 1.95, "CCSD(T) on a cluster": 2.31, "HSE06-D3(BJ)": 2.08, "rev-vdW-DF2": 1.88, "RPBE": 2.07, "ωB97M-V on a cluster": 2.26}, "agreement": "The slab's 3 methods with dispersion span 0.20 eV, or 10% of r²SCAN+rVV10's value.", "zero_point_term_to_add_eV": {"r²SCAN+rVV10": -0.07}}, {"quantity": "saddle's energy from the gas", "definition": "The energy of the saddle less that of the reactants apart. It's negative where the saddle lies below the gas's level.", "eV": {"r²SCAN+rVV10": 1.7, "CCSD(T) on a cluster": 2.07, "HSE06-D3(BJ)": 1.81, "rev-vdW-DF2": 1.63, "RPBE": 2.1, "ωB97M-V on a cluster": 2.02}, "agreement": "The slab's 3 methods with dispersion agree on the sign, and span 0.18 eV, or 11% of r²SCAN+rVV10's value. RPBE, without dispersion, has the same sign as r²SCAN+rVV10.", "zero_point_term_to_add_eV": {"r²SCAN+rVV10": -0.04}}, {"quantity": "reverse barrier", "definition": "The energy of the saddle less that of the path's end.", "eV": {"r²SCAN+rVV10": 2.01, "CCSD(T) on a cluster": 2.32, "HSE06-D3(BJ)": 2.0, "rev-vdW-DF2": 1.88, "RPBE": 2.41, "ωB97M-V on a cluster": 2.3}, "agreement": "The slab's 3 methods with dispersion span 0.13 eV, or 6% of r²SCAN+rVV10's value.", "zero_point_term_to_add_eV": {"r²SCAN+rVV10": -0.1}}, {"quantity": "adsorption energy", "definition": "The energy of the path's start less that of the reactants apart. It's negative where the gas binds, before it reacts. Only places near the reacting sites were searched.", "eV": {"r²SCAN+rVV10": -0.25, "CCSD(T) on a cluster": -0.23, "HSE06-D3(BJ)": -0.27, "rev-vdW-DF2": -0.25, "RPBE": 0.03, "ωB97M-V on a cluster": -0.24}, "agreement": "The slab's 3 methods with dispersion agree on the sign, and span 0.02 eV, or 8% of r²SCAN+rVV10's value.", "zero_point_term_to_add_eV": {"r²SCAN+rVV10": 0.03}}, {"quantity": "reaction energy", "definition": "The energy of the products apart less that of the reactants apart. It's negative where the step releases energy. The surface after was relaxed from this path's end, and may not be in its lowest form.", "eV": {"r²SCAN+rVV10": -0.05, "CCSD(T) on a cluster": 0.1, "HSE06-D3(BJ)": 0.2, "rev-vdW-DF2": 0.04, "RPBE": -0.45, "ωB97M-V on a cluster": 0.07}, "agreement": "The slab's 3 methods with dispersion disagree on the sign, and span 0.25 eV. RPBE, without dispersion, has the same sign as r²SCAN+rVV10. CCSD(T) on a cluster has the opposite sign to r²SCAN+rVV10. ωB97M-V on a cluster has the opposite sign to r²SCAN+rVV10.", "zero_point_term_to_add_eV": {"r²SCAN+rVV10": 0.05}}, {"quantity": "reaction energy before anything leaves", "definition": "The energy of the path's end less that of the reactants apart.", "eV": {"r²SCAN+rVV10": -0.31, "CCSD(T) on a cluster": -0.25, "HSE06-D3(BJ)": -0.19, "rev-vdW-DF2": -0.25, "RPBE": -0.31, "ωB97M-V on a cluster": -0.28}, "agreement": "The slab's 3 methods with dispersion agree on the sign, and span 0.12 eV, or 39% of r²SCAN+rVV10's value. RPBE, without dispersion, has the same sign as r²SCAN+rVV10.", "zero_point_term_to_add_eV": {"r²SCAN+rVV10": 0.06}}, {"quantity": "desorption energy of what leaves", "definition": "The energy of the products apart less that of the path's end. It includes the surface's relaxation afterwards, and no barrier to it was searched for.", "eV": {"r²SCAN+rVV10": 0.26, "CCSD(T) on a cluster": 0.35, "HSE06-D3(BJ)": 0.39, "rev-vdW-DF2": 0.29, "RPBE": -0.14, "ωB97M-V on a cluster": 0.35}, "agreement": "The slab's 3 methods with dispersion agree on the sign, and span 0.13 eV, or 50% of r²SCAN+rVV10's value. RPBE, without dispersion, has the opposite sign to r²SCAN+rVV10.", "zero_point_term_to_add_eV": {"r²SCAN+rVV10": -0.01}}], "rate_constants": {"about": "log₁₀ of rates in s⁻¹ over one saddle at one site, by harmonic transition-state theory. Each takes its method's energies, and r²SCAN+rVV10's quantum vibrations of the atoms that the zero-point terms cover, with those under 50 cm⁻¹ raised to that. The spread is that of the methods with dispersion. It isn't the whole error, since tunnelling, other paths, anharmonic motion and the other atoms' entropy are left out. None is given where a barrier is too low for the theory, or from a molecule that the method binds by under 3kT. They haven't been checked against measurements, and aren't rates of growth or etching.", "tables": [{"of": "From the gas over the saddle. It's for a free site and an ideal gas at 1 Torr, and holds while adsorbed molecules mostly desorb again. None is given where they would mostly fill the site.", "rates": [{"celsius": 25, "log10_per_second": {"r²SCAN+rVV10": -25.5, "CCSD(T) on a cluster": -31.8, "HSE06-D3(BJ)": -27.3, "rev-vdW-DF2": -24.3, "RPBE": -32.2, "ωB97M-V on a cluster": -30.8}, "spread_in_decades": 7.5}, {"celsius": 250, "log10_per_second": {"r²SCAN+rVV10": -13.4, "CCSD(T) on a cluster": -17.0, "HSE06-D3(BJ)": -14.4, "rev-vdW-DF2": -12.8, "RPBE": -17.2, "ωB97M-V on a cluster": -16.5}, "spread_in_decades": 4.2}, {"celsius": 600, "log10_per_second": {"r²SCAN+rVV10": -6.9, "CCSD(T) on a cluster": -9.0, "HSE06-D3(BJ)": -7.5, "rev-vdW-DF2": -6.5, "RPBE": -9.2, "ωB97M-V on a cluster": -8.7}, "spread_in_decades": 2.5}]}, {"of": "From the path's start over the saddle. The molecule can desorb instead, so this doesn't rank gases by how readily they react.", "rates": [{"celsius": 25, "log10_per_second": {"r²SCAN+rVV10": -20.0, "CCSD(T) on a cluster": -26.1, "HSE06-D3(BJ)": -22.2, "rev-vdW-DF2": -18.9, "RPBE": null, "ωB97M-V on a cluster": -25.3}, "spread_in_decades": 7.2}, {"celsius": 250, "log10_per_second": {"r²SCAN+rVV10": -6.5, "CCSD(T) on a cluster": -10.0, "HSE06-D3(BJ)": -7.8, "rev-vdW-DF2": -5.9, "RPBE": null, "ωB97M-V on a cluster": -9.5}, "spread_in_decades": 4.1}, {"celsius": 600, "log10_per_second": {"r²SCAN+rVV10": null, "CCSD(T) on a cluster": null, "HSE06-D3(BJ)": -0.1, "rev-vdW-DF2": null, "RPBE": null, "ωB97M-V on a cluster": null}}]}, {"of": "Backwards from the path's end over the saddle. The molecule can desorb instead, so this doesn't rank gases by how readily they react.", "rates": [{"celsius": 25, "log10_per_second": {"r²SCAN+rVV10": -20.0, "CCSD(T) on a cluster": -25.3, "HSE06-D3(BJ)": -19.8, "rev-vdW-DF2": -17.7, "RPBE": null, "ωB97M-V on a cluster": -24.9}, "spread_in_decades": 7.6}, {"celsius": 250, "log10_per_second": {"r²SCAN+rVV10": -6.0, "CCSD(T) on a cluster": -8.9, "HSE06-D3(BJ)": -5.8, "rev-vdW-DF2": -4.6, "RPBE": null, "ωB97M-V on a cluster": -8.7}, "spread_in_decades": 4.3}, {"celsius": 600, "log10_per_second": {"r²SCAN+rVV10": 1.6, "CCSD(T) on a cluster": -0.2, "HSE06-D3(BJ)": 1.6, "rev-vdW-DF2": 2.3, "RPBE": null, "ωB97M-V on a cluster": -0.1}, "spread_in_decades": 2.5}]}]}, "notes": ["A separate search over sites and conformers found no product of this equation alone that lies more than 0.05 eV below this path's."], "states": {"about": "All of these are r²SCAN+rVV10's, unless a key names another method. An atom's number is its place in the cell, and a bonded neighbour is any atom within about 1.3 times the sum of the covalent radii, which at a saddle can be a mere contact. Energies count from the surface before the step, with any arriving gas far away. An imaginary wavenumber is from DFT's curvature along a direction that the optimiser's model gave, so its size is roughly a lower limit. Stiff vibrations are the harmonic ones above 1300 cm⁻¹, of the atoms around the reacting bonds alone. A slab's gap and edges are those of the whole thin slab at its k-points, surface states and underside included, so they aren't the material's own. Those points omit Γ, so they can overstate even the slab's gap, and serve only to compare states. Where a molecule has no bound empty level, its LUMO is a state of its box. The dipole is the whole cell's, and is positive where its positive end is on top. Bader's charges are left out where their basins were doubtful, and on a slab with covalent bonds between like atoms, where their signs can mislead. Hirshfeld's are on another scale, and are usually several times smaller. ", "in_order": [{"state": "the surface before the step", "is": "a minimum", "lengths_Å": {"Ge72–Si46": 2.39}, "stiff_vibrations_per_cm": [2112], "bonded_neighbours_Å": {"Si46": "Si37 2.35, Si45 2.35, Si43 2.35, Ge72 2.39", "Ge72": "H73 1.53, Cl75 2.16, Cl74 2.16, Si46 2.39"}, "hirshfeld_charges_e": {"Si46": 0.01, "Ge72": 0.28}, "gap_eV": {"r²SCAN+rVV10": 1.43, "HSE06-D3(BJ)": 1.85}, "band_edges_from_the_vacuum_eV": {"r²SCAN+rVV10": {"highest_filled": -5.54, "lowest_empty": -4.11}, "HSE06-D3(BJ)": {"highest_filled": -5.78, "lowest_empty": -3.93}}, "dipole_e_Å": -0.31}, {"state": "the arriving gas", "is": "a molecule of HCl", "lengths_Å": {"Cl76–H77": 1.28}, "stiff_vibrations_per_cm": [2979], "bonded_neighbours_Å": {"Cl76": "H77 1.28", "H77": "Cl76 1.28"}, "hirshfeld_charges_e": {"Cl76": -0.11, "H77": 0.11}, "homo_lumo_gap_eV": {"r²SCAN+rVV10": 7.79, "HSE06-D3(BJ)": 8.3}}, {"state": "the path's start", "is": "a minimum", "energy_eV": -0.25, "lengths_Å": {"Ge72–Cl76": 4.66, "Si46–H77": 4.8, "Cl76–H77": 1.29, "Ge72–Si46": 2.39}, "stiff_vibrations_per_cm": [2117, 2824], "bonded_neighbours_Å": {"Si46": "Si37 2.35, Si43 2.35, Si45 2.35, Ge72 2.39", "Ge72": "H73 1.53, Cl74 2.16, Cl75 2.18, Si46 2.39", "Cl76": "H77 1.29", "H77": "Cl76 1.29"}, "hirshfeld_charges_e": {"Si46": 0.01, "Ge72": 0.28, "Cl76": -0.09, "H77": 0.07}, "gap_eV": {"r²SCAN+rVV10": 1.43, "HSE06-D3(BJ)": 1.85}, "dipole_e_Å": -0.36}, {"state": "the saddle", "is": "a saddle", "energy_eV": 1.7, "lengths_Å": {"Ge72–Cl76": 2.68, "Si46–H77": 1.75, "Cl76–H77": 1.8, "Ge72–Si46": 2.73}, "angles_deg": {"H77–Cl76–Ge72": 41, "Si46–Ge72–Cl76": 81, "Cl76–H77–Si46": 162, "Ge72–Si46–H77": 40}, "imaginary_wavenumber_per_cm": 791, "stiff_vibrations_per_cm": [2034], "bonded_neighbours_Å": {"Si46": "H77 1.75, Si43 2.35, Si45 2.35, Si37 2.35, Ge72 2.73", "Ge72": "H73 1.54, H77 1.78, Cl75 2.13, Cl74 2.13, Cl76 2.68, Si46 2.73", "Cl76": "Ge72 2.68", "H77": "Si46 1.75, Ge72 1.78"}, "hirshfeld_charges_e": {"Si46": 0.05, "Ge72": 0.34, "Cl76": -0.22, "H77": -0.03}, "gap_eV": {"r²SCAN+rVV10": 1.4, "HSE06-D3(BJ)": 1.83}, "dipole_e_Å": -0.56}, {"state": "the path's end", "is": "a minimum", "energy_eV": -0.31, "lengths_Å": {"Ge72–Cl76": 2.13, "Si46–H77": 1.5, "Cl76–H77": 3.28, "Ge72–Si46": 4.67}, "stiff_vibrations_per_cm": [2146, 2189], "bonded_neighbours_Å": {"Si46": "H77 1.50, Si43 2.34, Si37 2.34, Si45 2.35", "Ge72": "H73 1.52, Cl75 2.12, Cl74 2.13, Cl76 2.13", "Cl76": "Ge72 2.13", "H77": "Si46 1.50"}, "hirshfeld_charges_e": {"Si46": 0.06, "Ge72": 0.39, "Cl76": -0.1, "H77": -0.07}, "gap_eV": {"r²SCAN+rVV10": 1.43, "HSE06-D3(BJ)": 1.85}, "dipole_e_Å": -0.17}, {"state": "the surface after the step", "is": "a minimum", "lengths_Å": {"Si46–H77": 1.5}, "stiff_vibrations_per_cm": [2145], "bonded_neighbours_Å": {"Si46": "H77 1.50, Si37 2.35, Si45 2.35, Si43 2.35", "H77": "Si46 1.50"}, "hirshfeld_charges_e": {"Si46": 0.06, "H77": -0.07}, "gap_eV": {"r²SCAN+rVV10": 1.43, "HSE06-D3(BJ)": 1.85}, "band_edges_from_the_vacuum_eV": {"r²SCAN+rVV10": {"highest_filled": -5.05, "lowest_empty": -3.62}, "HSE06-D3(BJ)": {"highest_filled": -5.27, "lowest_empty": -3.42}}, "dipole_e_Å": 0.0}, {"state": "the leaving gas", "is": "a molecule of GeHCl₃", "lengths_Å": {"Ge72–Cl76": 2.13}, "stiff_vibrations_per_cm": [2192], "bonded_neighbours_Å": {"Ge72": "H73 1.52, Cl74 2.13, Cl76 2.13, Cl75 2.13", "Cl76": "Ge72 2.13"}, "hirshfeld_charges_e": {"Ge72": 0.4, "Cl76": -0.12}, "homo_lumo_gap_eV": {"r²SCAN+rVV10": 5.87, "HSE06-D3(BJ)": 6.88}}]}, "structures": {"about": "Positions in Å of the reacting groups and the atoms that hold them, with the vacuum along +z. The minima and saddles are r²SCAN+rVV10's. The slab is periodic in its plane, so two bonded atoms may be printed a cell apart.", "the path's start": "Si37 5.79 5.56 13.80; Si43 1.91 5.56 13.77; Si45 3.85 2.20 13.77; Si46 3.84 4.44 14.49; Ge72 3.70 4.36 16.88; H73 2.46 3.75 17.53; Cl74 5.38 3.32 17.75; Cl75 3.83 6.36 17.74; Cl76 7.53 6.68 18.17; H77 6.27 6.44 18.12", "the saddle": "Si37 5.80 5.57 13.79; Si43 1.89 5.57 13.79; Si45 3.85 2.19 13.79; Si46 3.85 4.44 14.44; Ge72 3.07 3.99 17.01; H73 1.91 3.31 16.25; Cl74 3.88 2.35 18.12; Cl75 2.06 5.50 18.13; Cl76 5.36 5.31 17.48; H77 4.38 4.75 16.07", "the path's end": "Si37 5.77 5.55 13.77; Si43 1.92 5.55 13.76; Si45 3.85 2.22 13.77; Si46 3.84 4.44 14.52; Ge72 3.74 2.23 18.63; H73 2.76 2.81 17.62; Cl74 3.96 0.14 18.33; Cl75 3.06 2.56 20.62; Cl76 5.65 3.15 18.41; H77 3.84 4.47 16.01"}, "run_times": ["relaxations with the learned potential PET-MAD and D3(BJ) (75 atoms): 39 s on 8 vCPUs (AMD EPYC).", "search for the step's paths with the learned potential PET-MAD and D3(BJ) (77 atoms): 2,015 s on 16 vCPUs (AMD EPYC).", "starts for a second search with the learned potential PET-MAD and D3(BJ) (77 atoms): 140 s on 8 vCPUs (Intel Xeon).", "searches for saddles and their ends with a learned potential, and not DFT (77 atoms): 39 s on one shared H100.", "single points on a second search's paths with the learned potential PET-MAD and D3(BJ) (77 atoms): 34 s on 4 vCPUs (AMD EPYC).", "search for the lowest product with the learned potential PET-MAD and D3(BJ) (77 atoms): 64 s on 16 vCPUs (AMD EPYC).", "first guesses at the step's saddles with the learned potential PET-MAD and D3(BJ) (77 atoms): 246 s on 16 vCPUs (AMD EPYC).", "relaxations with a learned potential, and not DFT (72 atoms): 15 s on one shared H100.", "checks of the proposed structures with the learned potential PET-MAD and D3(BJ) (77 atoms): 36 s on 8 vCPUs (AMD EPYC).", "single points of a molecule or a capped cluster in HSE06-D3(BJ), ωB97M-V, r²SCAN+rVV10, in a triple-zeta basis, in PySCF, 7 runs (2 to 19 atoms): 6 to 211 s each on 8 vCPUs (AMD EPYC, Intel Xeon).", "CCSD(T) of a molecule or a capped cluster in a triple-zeta basis, with MP2 in a quadruple-zeta one, in PySCF, 4 runs (17 to 19 atoms): 475 to 1,224 s each on 16 vCPUs (AMD EPYC, Intel Xeon).", "CCSD(T) of a molecule or a capped cluster in a triple-zeta basis, with MP2 in a quadruple-zeta one, in PySCF, 3 runs (2 to 14 atoms): 8 to 79 s each on 8 vCPUs (AMD EPYC)."]}